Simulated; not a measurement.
{"material": "amorphous Al₉₁Si₉ oxide", "nominal_atomic_percent": {"Al": 35.76, "O": 60.71, "Si": 3.54}, "how_its_cells_were_made": "The learned potential PET-MAD-S 1.6 cooled 6 melts of about 100 atoms (starting temperature 3100 to 3400 K) at 69 to 75 K/ps, with its pressure corrected to DFT's, to 45% of their starting temperature, and then to 300 K in a few ps. VASP, in r²SCAN+rVV10 without spin, then relaxed each glass's atoms and volume at 0 K. Springs kept the hot anions from pairing. So fast a quench leaves more disorder than a real glass has, and the composition may really crystallise or unmix.", "cell": "Number 4 of 6. One cell's values scatter about the glass's.", "atoms_in_the_cell": {"Al": 36, "O": 60, "Si": 3}, "structure": {"method": "A learned potential's quench, last relaxed in r²SCAN+rVV10 by our DFT code.", "cubic_cell_side_angstrom": 10.096, "positions_angstrom": {"Al": [[3.03, 8.64, 0.29], [9.53, 0.47, 7.5], [7.94, 6.0, 4.56], [7.57, 2.24, 9.33], [8.63, 8.54, 4.82], [4.61, 2.93, 9.74], [0.22, 3.78, 8.93], [7.89, 9.36, 9.97], [3.33, 4.72, 7.31], [3.59, 0.73, 2.81], [7.45, 0.76, 5.5], [2.05, 2.62, 4.21], [1.66, 2.18, 6.86], [1.82, 1.29, 9.97], [7.96, 7.15, 1.6], [6.71, 7.83, 7.14], [4.2, 7.45, 7.73], [6.09, 4.83, 8.23], [2.56, 9.75, 7.73], [3.81, 3.96, 2.01], [4.9, 6.7, 2.16], [9.09, 2.1, 1.41], [4.46, 1.34, 5.71], [7.08, 4.48, 1.29], [2.94, 5.67, 4.47], [6.28, 9.4, 2.77], [2.62, 5.98, 10.08], [4.2, 8.43, 4.72], [5.65, 4.29, 5.25], [9.17, 3.0, 3.92], [6.08, 2.42, 2.92], [8.3, 3.36, 6.58], [0.23, 8.24, 9.35], [1.13, 7.66, 3.37], [5.4, 0.26, 8.14], [0.64, 4.52, 5.84]], "O": [[2.6, 8.28, 6.7], [6.41, 6.12, 1.49], [6.51, 5.2, 4.11], [0.63, 1.19, 1.17], [1.54, 6.08, 5.94], [8.37, 1.91, 7.7], [3.16, 6.15, 8.32], [0.22, 7.68, 7.67], [9.39, 9.75, 9.0], [7.98, 2.38, 5.12], [9.13, 4.69, 4.86], [3.0, 2.31, 5.66], [3.85, 7.1, 0.83], [4.12, 8.87, 8.8], [8.71, 9.82, 6.14], [4.14, 5.16, 5.77], [8.41, 7.29, 3.41], [1.87, 9.74, 9.35], [6.0, 0.77, 6.44], [7.91, 1.01, 0.52], [1.63, 7.47, 0.01], [5.4, 2.66, 4.59], [7.02, 8.73, 1.37], [5.86, 6.55, 8.06], [8.86, 7.76, 0.17], [1.83, 4.36, 4.34], [3.81, 0.82, 7.4], [0.46, 2.67, 5.37], [9.53, 4.33, 7.4], [1.14, 0.46, 6.91], [8.69, 5.41, 1.46], [3.08, 9.62, 1.72], [9.06, 3.12, 10.03], [3.3, 2.56, 2.89], [2.79, 7.46, 4.12], [3.49, 4.46, 0.39], [7.34, 9.69, 4.15], [3.39, 1.86, 0.18], [4.59, 3.86, 8.17], [5.46, 0.83, 2.51], [5.24, 8.04, 3.31], [7.81, 7.26, 5.88], [5.1, 8.08, 6.26], [5.47, 3.43, 1.57], [6.8, 9.14, 8.41], [9.33, 1.29, 3.11], [1.76, 0.91, 3.62], [0.11, 3.55, 2.41], [0.33, 8.08, 5.0], [1.81, 3.95, 7.22], [6.82, 4.03, 9.61], [4.04, 0.06, 4.52], [3.98, 5.39, 3.01], [1.06, 2.22, 8.67], [5.85, 1.68, 9.13], [7.71, 3.08, 2.46], [6.76, 4.23, 6.7], [0.94, 6.16, 2.49], [0.38, 8.99, 2.55], [0.92, 4.9, 0.14]], "Si": [[1.13, 7.57, 6.38], [0.58, 0.46, 2.65], [0.17, 5.02, 1.65]]}}, "density": {"method": "The volume that VASP's r²SCAN+rVV10 gave after the learned potential's quench.", "known_error": "It was 4% from the measured density (root mean square) in 45 oxide glasses and dense films.", "g_per_cm3": 3.25}, "thermal_conductivity": {"method": "Calculated by the harmonic theory of Allen and Feldman, in r²SCAN+rVV10 without spin, by our plane-wave PAW DFT code. That relaxed the cell's atoms again at its volume, to 0.003 eV/Å, and found its force constants by perturbation theory, at 500 eV and Γ. They were interpolated to 4×4×4 wavevectors, with the long-ranged forces of the Born charges. A mode's diffusivity sums its couplings to the others by the heat flux, and we gave that sum's delta function a Gaussian's standard deviation of 1.6 meV, which is four spacings of the lower half of the modes. The modes have Bose–Einstein statistics, and the structure is frozen at every temperature. Anharmonicity, the long free paths of sound waves, any electrons' heat and a film's interfaces are left out.", "known_error": "It usually reads low, and it failed its check on films. For about 55 bulk oxide glasses at room temperature, it gave a median 0.8 of the measured value, and 0.65 to 1.1 for eight in ten. About a quarter of those were measured as diffusivities, which we multiplied by our own heat capacities. For 19 oxide and nitride films the median was 0.8 too, but that range was 0.5 to 1.6, and it predicted the changes between one laboratory's films no better than assuming none. In–Zn and In–Ga–Zn oxides read 0.45 to 0.75, and no oxide of Hf or Zr could be checked. Other temperatures are nearly unchecked, and the cold values can be much lower still, as Si₃N₄'s was at 100 K.", "cautions": ["Some of these results are doubtful; see the notes after them."], "at_300_k_w_per_m_k": 1.61, "along_x_y_and_z_at_300_k_w_per_m_k": [1.56, 1.73, 1.52], "by_temperature_w_per_m_k": {"100 K": 0.58, "150 K": 0.945, "200 K": 1.23, "250 K": 1.45, "300 K": 1.61, "400 K": 1.81, "500 K": 1.93, "600 K": 2.0}, "notes_on_the_results": {"cautions": ["In this cell, halving or doubling the Gaussian changes the value at 100 K by 13%."]}}, "dielectric_response": {"method": "Perturbation theory in r²SCAN+rVV10 by our DFT code, on a shifted 2×2×2 mesh, with the ions' part from the harmonic modes at Γ. One soft mode can dominate that part in a cell.", "known_error": "These weren't themselves checked against measurements. In 356 oxide cells both constants were a median 2% above those of a method in VASP, whose static constant erred by about 25% against measured oxides. That one was 1.6 to 1.8 times too high for five of nine films with much La or Zr, and only 0.4 to 0.6 of the four highest measured constants, those of Nb₂O₅, SrTa₂O₆, LaLuO₃ and a bismuth borate.", "electronic_dielectric_constant": 2.84, "static_dielectric_constant": 8.78, "mean_born_charges_e": {"Al": 2.81, "O": -1.85, "Si": 3.23}}, "run_times": ["r²SCAN+rVV10 relaxation, perturbation theory with a field and Allen–Feldman sums in our DFT code (99 atoms): 334 s on 16 vCPUs (AMD EPYC)."]}